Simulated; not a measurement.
{"formula": "CdNi2Cl6", "space_group": "P-31m", "property": "one free layer's structure and bands, and the energy to peel it off the crystal", "method": {"name": "r²SCAN+U+rVV10 (U = 2.4 eV on Ni), with HSE06 for the gap that is marked so", "program": "dft", "known_error": "Layers with moments or a Hubbard U are all but untested against measurement, and in our tests of r²SCAN+rVV10 on others its exfoliation energies lay within the wide scatter of measurements for three crystals and 35% under the one measurement for a fourth, the gaps of 11 monolayers were on average a fifth narrower than tunnelling spectra give on a substrate (which itself narrows them), and the ionisation energies of three dichalcogenides were within 0.15 eV of the usual values on a substrate, so that with the narrow gaps their affinities came out 0.4 to 0.6 eV too large, while wide-gap BN's ionisation energy was 1.5 eV too small. Those tests were all without HSE06."}, "notes": ["The layer's gap and levels depend on the Hubbard U, and on the program: in our tests on three such layers, two programs' gaps differed by 0.03 to 0.5 eV.", "The layer's values leave out spin–orbit coupling.", "The free layer keeps the order of spins that it has within the crystal, though the crystal as a whole is antiferromagnetic, and no other was tried.", "The shortest contact between the crystal's layers is Cl–Cl.", "The layer was relaxed with about 14 Å of vacuum between its images, keeping its symmetry, and wasn't tested for distortions or unstable vibrations. Its cell is converged to about 0.3% by its stress, with any steps made between relaxations in fixed cells.", "The space group and the ground state are the bulk crystal's, as are the sizes of the errors in the later notes, though their warnings about the method hold for the layer too.", "The remaining notes are on the crystal's structure and ground state.", "In our tests on five chlorides and bromides, the gap in r²SCAN with a U was up to 1.5 eV too narrow.", "r²SCAN+U+rVV10 can choose the wrong magnetic order, or give one to a crystal that really has none."], "caution": "Some of these results are doubtful; see the notes after them.", "values": {"exfoliation_energy_meV_per_Å2": 12.8, "exfoliation_energy_meV_per_atom": 48, "exfoliation_energy_from_a_better_stacking_meV_per_Å2": 13.4, "layer_band_gap_eV": 3.41, "layer_gap_is_direct": false, "layer_least_direct_gap_within_one_spin_eV": 3.76, "layer_valence_top_at": "Γ", "layer_conduction_bottom_at": "K", "layer_band_gap_hse06_eV": 4.46, "layer_ionisation_energy_eV": 7.92, "layer_electron_affinity_eV": 4.51, "layer_magnetic_order": "ferromagnetic", "layer_net_moment_μB_per_formula_unit": 4.0, "layer_thickness_between_outermost_nuclei_Å": 2.74, "layer_strain_when_freed_percent": 0.0, "layer_spacing_in_the_crystal_Å": 5.82, "shortest_contact_between_layers_Å": 3.56}, "structure": {"free_layer": {"layer_group_in_its_standard_setting": "p-31m", "cell": {"a": 6.216, "b": 6.216, "gamma": 120.0}, "columns": ["element", "x", "y", "height_Å", "moment_within_its_sphere_μB"], "atoms": [["Cd", 0.0, 0.0, 0.0, 0.0], ["Ni", 0.3333, 0.6667, 0.0, 1.68], ["Ni", 0.6667, 0.3333, 0.0, 1.68], ["Cl", 0.0, 0.6424, -1.368, 0.09], ["Cl", 0.3576, 0.3576, -1.368, 0.09], ["Cl", 0.6424, 0.0, -1.368, 0.09], ["Cl", 0.0, 0.3576, 1.368, 0.09], ["Cl", 0.3576, 0.0, 1.368, 0.09], ["Cl", 0.6424, 0.6424, 1.368, 0.09]], "relaxed_in": "r²SCAN+U+rVV10 (U = 2.4 eV on Ni)"}, "bulk_crystal": {"cell": {"a": 6.216, "c": 5.821}, "sites": [["Cd", "1a", 0, 0, 0], ["Ni", "2c", "1/3", "2/3", 0], ["Cl", "6k", 0.3569, 0, 0.2346]], "relaxed_in": "r²SCAN+U+rVV10 (U = 2.4 eV on Ni)", "starting_structure": "a calculated one from the Alexandria database"}}, "ground_state": {"method": "r²SCAN+U+rVV10", "program": "dft", "energy_above_hull_meV_per_atom": 18, "magnetic_order": "antiferromagnetic"}, "notes_on_the_results": {"notes": ["By an estimate from runs of rigid layers, the crystal would gain 0.6 meV/Å² by sliding its layers to another stacking.", "The edges of the layer's gap belong to opposite spins.", "Where the edges lie is less sure than the gap, since other valleys may come close.", "In HSE06, by the DFT code, at the same positions and without spin–orbit coupling, the layer's gap is 4.46 eV. The crystal's gap in HSE06 is 4.49 eV."]}, "run_times": {"this_property": ["r²SCAN+U+rVV10 single point, 4 runs (spin-polarised): from 14 s (9 atoms, 16 k-points, cell with vacuum) to 24 s (18 atoms, 48 k-points) on 4 vCPUs (Intel Xeon), summing to 81 s.", "r²SCAN+U+rVV10 single point, 5 runs (18 atoms, 48 k-points, spin-polarised): 18 to 35 s each on 16 vCPUs (Intel Xeon), summing to 2.1 min.", "r²SCAN+U+rVV10 relaxation in a fixed cell, 2 runs (9 atoms, 16 k-points, spin-polarised, cell with vacuum, 3 steps): 8 to 10 s each on 16 vCPUs (Intel Xeon).", "r²SCAN+U+rVV10 single point with band energies, 2 runs (9 atoms, 16 k-points, spin-polarised, cell with vacuum): 9 s (bands at 18 k-points) and 14 s (bands at 29 k-points) on 16 vCPUs (Intel Xeon).", "r²SCAN+U+rVV10 single point with band energies, 2 runs (9 atoms, 16 k-points, spin-polarised, cell with vacuum): 17 s (bands at 6 k-points) and 20 s (bands at 7 k-points) on 4 vCPUs (Intel Xeon).", "HSE06 single point with band energies, 2 runs (spin-polarised): 43 s (18 atoms, 18 k-points, bands at 2 k-points) and 67 s (9 atoms, 12 k-points, bands at 5 k-points, cell with vacuum) on 16 vCPUs (Intel Xeon).", "Together these used 81 vCPU-minutes."]}}